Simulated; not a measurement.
{"formula": "Na2SrU2O7", "space_group": "I4/mmm", "property": "relaxed structure and formation energy", "method": {"name": "r²SCAN+U (U = 1 eV on uranium)", "program": "dft", "known_error": "On oxides and halides of Ce and uranium in our tests, it missed measured formation enthalpies by 0.04 eV per atom on average."}, "notes": ["A learned potential took the relaxation's first steps, and DFT finished it. No distortion of lower symmetry was looked for, except any that an order of spins or orbitals brings, so the crystal may be unstable against one.", "The values with spin–orbit coupling rest on a further run, with no atom moved and the spins started along c. All the others leave it out.", "The hull is built from a list of measured and predicted phases of these elements, in the same method. Most of those were relaxed by a learned potential and then loosely by DFT, which in a few left the potential's cell as it was.", "The energies of the metals with a U, and of O₂, F₂ and Cl₂, each have a shift that is fitted to measured formation enthalpies.", "A label such as O1 counts that element's sites, in the structure's order.", "The formation energy is relative to bcc Na, fcc Sr (ferromagnetic in r²SCAN, unlike the real metal; the moments lower that metal by about 8 meV per Sr atom), uranium's fitted energy and O₂'s fitted energy.", "Our list of phases has no other structure of this formula, so none was compared.", "The moments on uranium are the spins alone, without the orbital moment, which opposes the spin and is usually as large or larger. The real moments on uranium, and their order, may be quite different, or they may vanish.", "Uranium has no stable isotope, so this crystal is radioactive.", "Its gap is called direct or indirect in the zone of the magnetic cell, which is twice as large as the crystal's primitive cell and folds its bands.", "The formation energy isn't corrected for spin–orbit coupling.", "In our tests on UO₂, CeO₂ and CeF₃, the gap in r²SCAN+U was about 1 to 3 eV too narrow (against the measured gaps in Chen and Kaltsoyannis, J. Phys. Chem. C 126, 11426, 2022; Lukens et al., Chemical Science, 2023; and Itoh et al., Journal of Luminescence, 2009).", "With spin–orbit coupling a gap in r²SCAN+U is usually too narrow, so it needn't be nearer the real one than the gap without.", "r²SCAN+U can choose the wrong magnetic order, or give one to a crystal that really has none."], "caution": "Some of these results are doubtful; see the notes after them.", "values": {"formation_energy_eV_per_atom": -3.123, "energy_above_hull_meV_per_atom": 31, "band_gap_eV": 2.48, "gap_is_direct": false, "least_direct_gap_eV": 2.52, "density_g_per_cm3": 6.36, "volume_Å3_per_atom": 15.7, "magnetic_order": "antiferromagnetic", "kind_of_order_is_decided_in_this_method": true, "net_moment_μB_per_formula_unit": 0.0, "band_gap_with_spin_orbit_eV": 2.06, "dimensions_of_bonding": 3, "is_polar": false, "nearest_neighbours_Å": {"U–O": 2.03, "Na–O": 2.33, "Sr–O": 2.85}, "neighbours": {"Na": "6 O (4 at 2.33 and 2 at 3.17 Å) and 4 Na at 3.06 Å", "Sr": "12 O (8 at 2.85 and 4 at 3.06 Å) [SrO₁₂ cuboctahedron]", "U": "6 O (1 at 2.03, 1 at 2.14 and 4 at 2.18 Å) [UO₆ octahedron, angles 82 to 98°]", "O1": "2 U at 2.14 Å (180° apart) and 4 Sr at 3.06 Å", "O2": "1 U at 2.03 Å and 4 Na at 2.33 Å", "O3": "2 U at 2.18 Å (165° apart), 2 Sr at 2.85 Å and 1 Na at 3.17 Å"}, "shortest_distances_of_other_pairs_Å": {"Na–U": 3.61, "Sr–U": 3.74}, "lowest_mixture_of_other_formulas": [{"formula": "Sr5U5O18", "space_group": "P-1", "share_of_atoms": 0.467, "formation_energy_eV_per_atom": -3.539, "structure_is_from": "the Materials Project"}, {"formula": "Na3UO4", "space_group": "Fmmm", "share_of_atoms": 0.4, "formation_energy_eV_per_atom": -2.647, "structure_is_by_analogy": true}, {"formula": "NaUO3", "space_group": "Pnma", "share_of_atoms": 0.083, "formation_energy_eV_per_atom": -3.117, "structure_is_from": "the Materials Project"}, {"formula": "UO2", "space_group": "Cmce", "share_of_atoms": 0.05, "formation_energy_eV_per_atom": -3.696, "structure_is_from": "our own calculations"}], "energy_above_that_mixture_meV_per_atom": 31}, "structure": {"cell": {"a": 4.328, "c": 20.115}, "sites": [["Na", "4d", 0, 0.5, 0.25], ["Sr", "2a", 0, 0, 0], ["U", "4e", 0, 0, 0.3935], ["O", "2b", 0, 0, 0.5], ["O", "4e", 0, 0, 0.2924], ["O", "8g", 0, 0.5, 0.0923]], "relaxed_in": "r²SCAN+U (U = 1 eV on uranium)", "before_relaxation": {"source": "a calculated one from the Alexandria database", "space_group": "I4/mmm", "cell": {"a": 4.348, "c": 20.367}, "sites": [["Na", "4d", 0, 0.5, 0.25], ["Sr", "2a", 0, 0, 0], ["U", "4e", 0, 0, 0.3943], ["O", "2b", 0, 0, 0.5], ["O", "4e", 0, 0, 0.294], ["O", "8g", 0, 0.5, 0.0923]]}}, "notes_on_the_results": {"notes": ["Through its 6 O, Na shares edges with 4 Na and 4 U, and corners with 4 Na (Na–O–Na 137°) and 4 Sr. Through its 12 O, Sr shares faces with 4 Sr and 8 U, and corners with 8 Na and 4 Sr. Through its 6 O, U shares faces with 4 Sr, edges with 4 Na, and corners with 5 U (U–O–U 165 to 180°).", "Occupations of the f shells' natural orbitals, out of 1 for each spin, with U = 1 eV on uranium: U, majority 1.00, 0.28, 0.20 × 2, 0.08 × 2, 0.07 and minority 0.21, 0.15 × 2, 0.08 × 2, 0.07, 0.00. These 5f orbitals are found without spin–orbit coupling, which would mix them, so the real states are combinations of them.", "The electrons with a U may settle in several states, and this is the lowest that a search found in this cell."]}, "run_times": {"relaxation_and_ground_state": ["The learned potential PET-OMat, first guess at the structure, which DFT may not use (12 atoms): 7 s on 4 vCPUs (AMD EPYC).", "r²SCAN+U single point, 14 runs: from 13 s (12 atoms, 64 k-points, light settings) to 1.9 min (24 atoms, 32 k-points, spin-polarised, light settings) on 4 vCPUs (Intel Xeon), summing to 13 min.", "r²SCAN+U single point, 3 runs (24 atoms, spin-polarised): from 15 s (36 k-points, light settings) to 84 s (100 k-points) on 16 vCPUs (Intel Xeon), summing to 2.1 min.", "r²SCAN+U search for the lowest filling of the orbitals, 2 runs (spin-polarised, light settings): 15 s (12 atoms, 25 k-points) and 55 s (24 atoms, 15 k-points) on 4 vCPUs (Intel Xeon).", "r²SCAN+U relaxation (12 atoms, 64 k-points, spin-polarised, 6 steps): 1.8 min on 4 vCPUs (Intel Xeon).", "r²SCAN+U single point with band energies, 3 runs (24 atoms, spin-polarised): from 42 s (24 k-points, bands at 12 k-points) to 88 s (100 k-points, bands at 43 k-points) on 16 vCPUs (Intel Xeon), summing to 3.6 min.", "r²SCAN+U+SOC single point with band energies, 2 runs (24 atoms, 24 k-points): 3.9 min (bands at 12 k-points) and 26 min (with a search for the band edges over many further k-points) on 16 vCPUs (Intel Xeon).", "Together these used 11 vCPU-hours."]}}